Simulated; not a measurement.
{"formula": "Zr3CoAu", "space_group": "C2/m", "property": "orbital make-up of the electronic states", "method": {"name": "r²SCAN, with Löwdin's projections of the states", "program": "our DFT code", "known_error": "In our tests on 61 crystals, our DFT code and VASP agreed within 0.05 eV on a centre and 1 point on a share nine times in ten, but another choice of orbitals often changes a share by 10 to 60% of itself, and typically moves a centre by 0.1 eV, or by 0.3 for an early metal's d and 0.7 for a metal's p."}, "notes": ["Our DFT code projects the states on free atoms' orbitals, made orthogonal by Löwdin's method, and our own script averages over energy, so counts and shares are approximate.", "A shell's centre is the mean energy of the middle 80% of its filled states, over all its element's atoms, and its marks are the means around their 10% and 90% points. Its count includes its share of the bonds, so a formally empty shell has one too.", "Energies are from the Fermi level, and states are counted down to −12 eV, or −17 for Zr 4d. A shell may have gaps between its marks, so its centre is a mean and needn't be a level. Weight in a distant band can pull a mark far out, and the centre too.", "Densities of states are of both spins, and are converged to about 5%, except beside narrow peaks and in dips. Those at the Fermi level are averaged over about 0.1 eV, so beside a steep edge they take in its tail.", "The rest of the states lies in shells that aren't named, such as most elements' outer s, or in no orbital, as between the atoms. Most metals' empty p shells aren't projected on, so their neighbours' counts and shares take in part of that weight.", "These states are calculated without spin–orbit coupling, which would split Au 5d.", "The remaining notes are on the crystal's structure and ground state.", "r²SCAN puts the magnetic metals Cr, Fe and Co too low in energy beside many of their compounds, so one that has been made can seem unstable, most of all where that element is among its competing phases."], "values": {"filled_shells": {"Zr 4d": {"electrons_per_atom": 3.1, "centre_eV": -1.84, "lower_mark_eV": -4.5, "upper_mark_eV": -0.3}, "Co 3d": {"electrons_per_atom": 7.9, "centre_eV": -2.13, "lower_mark_eV": -3.0, "upper_mark_eV": -1.0}, "Au 5d": {"electrons_per_atom": 9.5, "centre_eV": -5.25, "lower_mark_eV": -6.0, "upper_mark_eV": -3.9}}, "states_at_the_fermi_level_per_eV_per_atom": 0.97, "mean_states_per_eV_per_atom_in_ranges_from_the_fermi_level": {"−1.5 to 0 eV": 0.94, "−0.3 to 0 eV": 0.88, "0 to 0.3 eV": 0.82, "0 to 1.5 eV": 1.02}, "shares_at_the_fermi_level_percent": {"Zr 4d": 66, "Co 3d": 13, "Au 5d": 3, "the rest": 18}, "states_at_the_fermi_level_per_eV_per_atom_of_its_element": {"Zr 4d": 1.08, "Co 3d": 0.65, "Au 5d": 0.13}}, "structure": {"cell": {"a": 9.205, "b": 6.16, "c": 7.801, "beta": 116.38}, "sites": [["Zr", "4i", 0.0259, 0, 0.224], ["Zr", "4i", 0.2928, 0, 0.6993], ["Zr", "4i", 0.3094, 0, 0.1159], ["Co", "4g", 0, 0.2983, 0], ["Au", "4h", 0, 0.2807, 0.5]], "relaxed_in": "r²SCAN", "starting_structure": "a calculated one from the Alexandria database"}, "ground_state": {"method": "r²SCAN", "program": "our DFT code", "energy_above_hull_meV_per_atom": 132, "magnetic_order": "none"}, "notes_on_the_results": {"notes": ["Within 1.5 eV of the Fermi level the density of states, per eV and atom and averaged over about 0.1 eV, is highest (1.20) at +1.35 eV. Within 1.5 eV of the Fermi level it is lowest (0.77) at +0.25 eV."]}, "run_times": {"this_property": ["Our DFT code, r²SCAN single point with density of states (10 atoms, 8×8×8 k-mesh, 14×14×14 k-mesh for the density of states): 46 s on 16 vCPUs (AMD EPYC)."]}}